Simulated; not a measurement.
{"formula": "Sr2Cu(AsO4)2", "space_group": "C2/m", "property": "magnetic ground state among collinear orders", "method": {"name": "r²SCAN+U (U = 3 eV on Cu)", "program": "dft", "known_error": "It can choose the wrong order, or give one to a crystal that really has none, and on three antiferromagnets of divalent Cu in our tests, r²SCAN with a U made the strongest coupling 1.3 to 1.9 times the measured one. Its competing phases and elements may have used any of our builds. Put on one zero, their energies agreed within 0.13 meV per atom in nine of ten, but about one magnetic run in fifty ended in another state."}, "notes": ["The moments are spins alone, and a site's is that within a sphere whose radius is about 0.4 of its atom's shortest bond.", "A label such as O3 counts that element's sites, in the structure's order.", "In our tests on ten oxides and oxychlorides of divalent Cu, the gap in r²SCAN with a U missed measured ones by 0.4 eV on average, and was from 1.0 too narrow to 0.4 too wide."], "caution": "Some of these results are doubtful; see the notes after them.", "values": {"magnetic_order": "antiferromagnetic", "kind_of_order_is_decided_in_this_method": true, "net_moment_μB_per_formula_unit": 0.0, "site_moments_μB": {"Cu": [0.71, -0.71], "O3": [0.06, -0.06]}, "list_of_orders": [{"order": "the ground state's order (spins opposed in all of the Cu–Cu pairs at 5.26 Å, half at 6.47 Å and none at 6.80 Å)", "energy_meV_per_magnetic_atom": -10.1}, {"order": "spins opposed in all of the Cu–Cu pairs at 5.26 Å, half at 6.47 Å and all at 6.80 Å", "energy_meV_per_magnetic_atom": -10.1}, {"order": "spins opposed in none of the Cu–Cu pairs at 5.26 Å, all at 6.47 Å and all at 6.80 Å", "energy_meV_per_magnetic_atom": -0.3}, {"order": "spins opposed in none of the Cu–Cu pairs at 5.26 Å, all at 6.47 Å and none at 6.80 Å", "energy_meV_per_magnetic_atom": -0.2}, {"order": "parallel spins", "energy_meV_per_magnetic_atom": 0}]}, "structure": {"cell": {"a": 11.82, "b": 5.257, "c": 6.8, "beta": 108.74}, "sites": [["Sr", "4i", 0.3314, 0, 0.276], ["Cu", "2a", 0, 0, 0], ["As", "4i", 0.3553, 0, 0.787], ["O", "4i", 0.2139, 0, 0.6262], ["O", "4i", 0.4519, 0, 0.6556], ["O", "8j", 0.1297, 0.244, 0.0508]], "relaxed_in": "r²SCAN+U (U = 3 eV on Cu)", "starting_structure": "a calculated one, made by putting other elements into a structure from the Materials Project or the Crystallography Open Database and relaxing it with the learned potential PET-OMat"}, "ground_state": {"method": "r²SCAN+U", "program": "dft", "energy_above_hull_meV_per_atom": 9}, "notes_on_the_results": {"notes": ["By their coarse meshes of k-points, the list's energies can be several meV off.", "Spins are opposed in all of the Cu–Cu pairs at 5.26 Å and in half at 6.47 Å. The spins form alternating (110) layers, 4.8 Å apart.", "This is the lowest state found from seven collinear starts. The list's distances and energies, per Cu, are from rougher runs with fewer k-points, on the structure relaxed from parallel spins. With the full k-points, and relaxed only where that promised a gain, this state lies 10.1 meV per Cu below parallel spins. Relaxing this order promised next to no gain, so its structure is the one to which the parallel start relaxed. The list leaves out further states, from 0.0 up.", "The electrons with a U may settle in several states, and this is the lowest that a search found in this cell."]}}